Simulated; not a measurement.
{"fragment": "CH3CH(CH3)NCHCHNC(CH)CH3", "formula": "C8H13N2", "face": "NiAl(110)", "about": "Part of a network of reactions for the thermal atomic layer deposition of NiAl on itself. The slab was cut from the crystal at rev-vdW-DF2's lattice (a = 2.881 Å), and is 6.2 Å thick, with its lowest 50% of atoms held and Al and Ni outermost. In rev-vdW-DF2 it had the lowest surface energy of 8 endings of 5 low-index faces that aren't polar, each in its smallest cell, at chemical potentials midway between those of the film's equilibria with its two neighbouring solids. In rev-vdW-DF2's tests of this slab with Cl, CO and an adatom, a finer k-mesh than the energies' moved an energy of adsorption by up to 0.02 eV (1.2%), a wider cell (where the site was the same) by 0.01 eV (1.1%), and more held layers by 0.04 eV (2.9%), where the percentages are of those energies' mean size.", "method": "Plane-wave PAW DFT. rev-vdW-DF2 made the structures and vibrations, from starts that learned potentials proposed, and r²SCAN+rVV10, optB88-vdW and RPBE are single points on those structures. optB88-vdW is close kin to rev-vdW-DF2, so their agreement shows little, and RPBE has no dispersion, so it binds large fragments too weakly. A star marks what is adsorbed. Each fragment is alone in its cell on a clean face, where a film that grows is crowded and rough. Energies are electronic, with no zero-point energy unless they say so. The slab is Al56Ni56, with its lowest 56 atoms held, in a cell of 1.64 nm² by 25 Å, with a dipole correction. Its k-mesh is 2×2 shifted for structures and 3×3 for energies, which are extrapolated from a Gaussian smearing of 0.2 eV. Each energy had a search for lower electronic states. rev-vdW-DF2's also tested for a magnet, and the other methods have spin only where it found one. Free molecules and solids were relaxed in rev-vdW-DF2 too, in cells and meshes of their own, and each method has one cutoff for them and the slab. Atoms count as bonded within 1.22 times the sum of their covalent radii plus 0.1 Å, and hollows of different stacking aren't told apart. Wavenumbers are with the slab held still, so by the reduced mass the stretch of a bond to one of its atoms is too low, by up to about half where that atom is much the lighter.", "search": "The learned potential PET-MAD relaxed 112 starts, which were made by docking it at random sites. It then tried 96 changes to the lowest. Another learned potential relaxed 144 more starts. DFT relaxed 4 of the proposed structures.", "known_errors": ["Against 9 binding energies of H, O and small molecules on Ru, Rh and Ir, derived from measurements, the mean absolute error was 0.33 eV (29% of the mean size) in rev-vdW-DF2, 0.49 (43%) in r²SCAN+rVV10, 0.33 (29%) in optB88-vdW and 0.29 (25%) in RPBE. In rev-vdW-DF2, all of them were too strong. RPBE's error is mostly that of NH₃ and two alkanes, which it binds too weakly or not at all. In rev-vdW-DF2, 7 differences between them of over 0.2 eV (0.61 on average) were 25% off, and 100% had the right sign. So rev-vdW-DF2 missed our pass mark (0.2 eV and 25%, with differences under 50% off and 85% right in sign). Trends between faces are barely tested. No measured case had a halogen, a precursor or a large ligand, or was on Mo or a compound.", "A random 75 early fragments were searched again, about three times as hard and from another seed. In rev-vdW-DF2 that found a state over 0.1 eV lower (3% of a mean formation energy) in 6 of them, by at most 0.8 eV. The larger ones among them had had about 50 to 65 starts on PET-MAD, where later ones have 112."], "first_starts_that_became_something_else_on_PET-MAD": {"cyclo[C(CH3)CHCH(CHNCH(CH3)2)N]*": 1, "CH3CH(CH3)NCCHNC(CH2)CH3*": 1, "cyclo[C(CH3)CHCH(NCH(CH3)2)CHN]*": 1}, "formation_energy_eV": {"reaction": "8 CH4(g) + 2 NH3(g) → CH3CH(CH3)NCHCHNC(CH)CH3* + 12.5 H2(g)", "rev-vdW-DF2": 7.42, "r²SCAN+rVV10": 8.25, "optB88-vdW": 7.33, "RPBE": 11.03, "range": "3.70 eV, 43% of their mean size (0.92 eV without RPBE)", "signs": "agree"}, "in_rev-vdW-DF2": {"bonded": "C to 1 Al and 2 Ni; C to 1 Ni (×3); N to 1 Al; N to 1 Al and 1 Ni", "bonds_to_the_slab_Å": {"C1–Ni(s)": [2.0, 2.12], "C1–Al(s)": [2.25], "C3–Ni(s)": [2.3], "N8–Al(s)": [1.89], "C9–Ni(s)": [2.28], "C11–Ni(s)": [2.06], "N13–Al(s)": [1.95], "N13–Ni(s)": [2.1]}, "own_bonds_Å": {"C1–C3": 1.44, "C3–C4": 1.51, "C3–N8": 1.38, "N8–C9": 1.37, "C9–C11": 1.42, "C11–N13": 1.44, "N13–C14": 1.5, "C14–C16": 1.53, "C14–C20": 1.52}, "bader_charge_e": -1.96, "bader_charges_e": {"C1": -0.61, "C3": 0.36, "C4": 0.03, "N8": -1.39, "C9": 0.33, "C11": 0.19, "N13": -1.27, "C14": 0.32, "C16": 0.01, "C20": 0.02}, "work_function_eV": {"clean": 4.87, "with_it": 4.12}, "d_band_centre_of_the_bonded_atoms_when_clean_eV": -1.54, "largest_move_of_a_slab_atom_Å": 0.3, "poses_and_their_eV_above_it_on_the_structures_mesh": [["C to 1 Al and 1 Ni; N to 1 Al; C to 1 Ni (×2); N to 1 Al and 1 Ni", 0.0], ["C to 1 Al and 2 Ni; C to 1 Ni (×3); N to 1 Al; N to 1 Al and 1 Ni", 0.0], ["C to 1 Al and 2 Ni; C to 1 Ni (×3); N to 1 Al and 1 Ni; N to 2 Al", 0.11]], "structure_Å": "C1 0.00 0.00 1.32; H2 -0.54 0.69 2.00; C3 1.25 -0.35 1.95; C4 1.76 0.38 3.16; H5 2.83 0.62 3.07; H6 1.63 -0.25 4.06; H7 1.22 1.33 3.30; N8 1.78 -1.58 1.64; C9 3.05 -2.00 1.94; H10 3.71 -1.35 2.53; C11 3.52 -3.33 1.75; H12 4.43 -3.54 2.32; N13 2.72 -4.50 1.44; C14 2.30 -5.26 2.67; H15 1.82 -6.18 2.26; C16 3.48 -5.71 3.53; H17 4.24 -6.22 2.92; H18 3.95 -4.87 4.05; H19 3.12 -6.42 4.30; C20 1.25 -4.50 3.47; H21 0.39 -4.24 2.83; H22 1.67 -3.57 3.88; H23 0.90 -5.11 4.31; Al(s) -0.95 1.49 -0.07; Ni(s) 1.42 0.74 -0.07; Ni(s) -0.93 -1.03 -0.12; Al(s) 1.32 -2.02 -0.14; Ni(s) 3.97 -2.50 -0.09; Al(s) 3.79 -5.28 0.02; Ni(s) 1.33 -4.47 -0.12"}, "run_times": ["a search for a fragment's poses with the learned potential PET-MAD (135 atoms): 1,397 s on 16 vCPUs (AMD EPYC).", "relaxations with a learned potential, and not DFT (135 atoms): 31 s on one shared H100.", "rev-vdW-DF2 relaxation of a slab, 5 runs (112 to 135 atoms): 39 to 414 s each on 16 vCPUs (AMD EPYC).", "rev-vdW-DF2 single point on a slab, with a search for lower electronic states, 4 runs (112 to 135 atoms): 30 to 564 s each on 16 vCPUs (AMD EPYC).", "r²SCAN+rVV10 single point on a slab, with a search for lower electronic states, 2 runs (112 to 135 atoms): 181 to 351 s each on 16 vCPUs (AMD EPYC).", "optB88-vdW single point on a slab, with a search for lower electronic states, 2 runs (112 to 135 atoms): 49 to 102 s each on 16 vCPUs (AMD EPYC).", "RPBE single point on a slab, with a search for lower electronic states, 2 runs (112 to 135 atoms): 39 to 84 s each on 16 vCPUs (AMD EPYC).", "rev-vdW-DF2 force constants of an adsorbate by finite differences in the DFT code, 4 runs (135 atoms): 1,080 to 1,247 s each on 16 vCPUs (AMD EPYC)."]}